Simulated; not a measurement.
{"formula": "CaPd2As2", "space_group": "I4/mmm", "property": "phonon spectrum", "method": {"name": "harmonic phonons by finite displacements in r²SCAN", "program": "The DFT code for the forces and phonopy 4.13 for the interpolation, with our own scripts for the force constants and sums", "known_error": "In our tests on crystals that r²SCAN makes metals without moments, the entropy at 298 K was typically 2% from the measured one and at worst 13% too low (13 crystals), the highest optical frequency at Γ, without any longitudinal shift, typically 4% and at worst 14% (14), and the zone's boundary wasn't tested."}, "notes": ["The force constants are from frozen waves at 10 distinct wavevectors, on a superlattice that is at least 12 Å across.", "The electrons are smeared by 0.15 eV, which weakens any anomaly that comes from the Fermi surface.", "The sums over the modes are given whether or not the crystal survives to each temperature, and leave out anharmonicity, thermal expansion and the electrons' part.", "The k-points can move a metal's low modes far: in our tests a denser mesh raised one by half in one metal, and made a large imaginary one real in another.", "An instability that the Fermi surface causes between the calculated wavevectors could be missed, as could a weak one to a uniform strain.", "The Debye temperature is that of a Debye spectrum with the same mean frequency, and can lie far from the usual one, which rests on the sound waves.", "The dispersion's lines are in the reciprocal axes of the conventional cell, and run from Γ up to the wave that doubles the primitive cell. A point with * is interpolated, which is least sure for the lowest branches, and can make a real mode imaginary.", "Wavevectors q are in the reciprocal axes of the conventional cell."], "structure": {"cell": {"a": 4.298, "c": 10.241}, "sites": [["Ca", "2a", 0, 0, 0], ["Pd", "4d", 0, 0.5, 0.25], ["As", "4e", 0, 0, 0.3804]], "relaxed_in": "r²SCAN", "starting_structure": "a calculated one from the Materials Project"}, "values": {"has_imaginary_modes": false, "highest_frequency_cm-1": 246, "optical_frequencies_at_gamma_cm-1": [48, 48, 70, 132, 132, 148, 153, 179, 179, 189, 189, 240], "frequencies_at_zone_boundary_cm-1": {"q = (1/2, 0, 1/2)": [35, 42, 52, 60, 92, 97, 132, 135, 151, 153, 175, 176, 181, 186, 230], "q = (0, 0, 1)": [43, 43, 54, 54, 89, 94, 127, 127, 138, 164, 177, 177, 191, 191, 246], "q = (1/2, 1/2, 0)": [55, 58, 64, 94, 100, 120, 134, 137, 142, 157, 179, 179, 187, 189, 237]}, "dispersion_cm-1": {"(ζ, 0, 0)": {"ζ = 0": [0, 0, 0, 48, 48, 70, 132, 132, 148, 153, 179, 179, 189, 189, 240], "ζ = 1/4*": [23, 38, 38, 60, 67, 89, 133, 134, 140, 149, 172, 177, 186, 191, 239], "ζ = 1/2": [39, 40, 52, 63, 89, 97, 133, 134, 150, 154, 173, 176, 180, 188, 234], "ζ = 3/4*": [43, 46, 54, 70, 85, 92, 129, 136, 138, 165, 176, 177, 186, 189, 241], "ζ = 1": [43, 43, 54, 54, 89, 94, 127, 127, 138, 164, 177, 177, 191, 191, 246]}, "(ζ, ζ, 0)": {"ζ = 0": [0, 0, 0, 48, 48, 70, 132, 132, 148, 153, 179, 179, 189, 189, 240], "ζ = 1/8*": [28, 31, 50, 51, 52, 74, 132, 133, 143, 151, 175, 179, 187, 190, 240], "ζ = 1/4": [47, 48, 62, 67, 85, 86, 135, 136, 138, 148, 171, 179, 185, 189, 239], "ζ = 3/8*": [54, 55, 66, 90, 93, 108, 136, 139, 139, 151, 179, 180, 185, 187, 238], "ζ = 1/2": [55, 58, 64, 94, 100, 120, 134, 137, 142, 157, 179, 179, 187, 189, 237]}, "(0, 0, ζ)": {"ζ = 0": [0, 0, 0, 48, 48, 70, 132, 132, 148, 153, 179, 179, 189, 189, 240], "ζ = 1/4*": [17, 17, 36, 46, 46, 72, 131, 131, 147, 153, 177, 177, 188, 188, 242], "ζ = 1/2": [32, 32, 46, 46, 66, 79, 130, 130, 143, 157, 175, 175, 188, 188, 245], "ζ = 3/4*": [41, 41, 50, 50, 86, 87, 128, 128, 140, 162, 176, 176, 190, 190, 246], "ζ = 1": [43, 43, 54, 54, 89, 94, 127, 127, 138, 164, 177, 177, 191, 191, 246]}}, "density_of_states": {"bin_width_cm-1": 20, "percent_of_modes": [0, 3, 16, 9, 11, 2, 15, 11, 14, 14, 0, 6, 1]}, "mean_frequency_cm-1": 128, "mean_frequency_by_element_cm-1": {"Ca": 139, "Pd": 91, "As": 160}, "debye_temperature_of_the_mean_frequency_K": 246, "widest_gap_cm-1": 39, "branch_groups": [{"branches": 6, "range_cm-1": [0, 120], "kinetic_energy_percent": {"Pd": 77, "As": 20}}, {"branches": 8, "range_cm-1": [127, 191], "kinetic_energy_percent": {"As": 48, "Ca": 36, "Pd": 17}}, {"branches": 1, "range_cm-1": [230, 246], "kinetic_energy_percent": {"As": 96}}], "zero_point_energy_meV_per_atom": 23.9, "vibrational_free_energy_meV_per_atom": {"50 K": 23, "100 K": 17, "200 K": -8, "298 K": -45, "600 K": -202, "1000 K": -469}, "vibrational_entropy_J_per_K_mol_atoms": {"50 K": 6.4, "100 K": 16.5, "200 K": 31.1, "298 K": 40.5, "600 K": 57.6, "1000 K": 70.3}, "isochoric_heat_capacity_J_per_K_mol_atoms": {"50 K": 10.4, "100 K": 18.5, "200 K": 23.0, "298 K": 24.0, "600 K": 24.7, "1000 K": 24.9}, "isochoric_specific_heat_at_298_K_J_per_g_K": 0.298, "mean_on_site_force_constant_N_per_m": {"Ca": 47, "Pd": 66, "As": 128}, "rms_displacement_along_one_axis_at_298_K_Å": {"Ca": 0.11, "Pd": 0.127, "As": 0.104}, "rms_displacement_along_one_axis_at_0_K_Å": {"Ca": 0.056, "Pd": 0.047, "As": 0.043}, "rms_displacement_by_axis_at_298_K_Å": {"Ca": {"c": 0.11, "perpendicular to c": 0.11}, "Pd": {"c": 0.133, "perpendicular to c": 0.125}, "As": {"c": 0.096, "perpendicular to c": 0.108}}}, "measured": ["The measured heat capacity is 24.6 J/(K·mol of atoms), at 300 K, by calorimetry (Anand et al., arXiv:1304.7148, 2013).", "A measured heat capacity is at constant pressure, and so tends to lie above one at constant volume. It also includes any share of the spins and of the conduction electrons.", "Measured: Debye temperature 276 K (ThCr2Si2-type, collapsed tetragonal, single crystal, calorimetric, low-temperature heat capacity).", "Measured: heat capacity 123 J/(mol K) (300 K, relaxation calorimetry).", "Measured: heat capacity 24.6 J/(K·mol of atoms) (300 K, relaxation calorimetry)."], "ground_state": {"method": "r²SCAN", "program": "dft", "energy_above_hull_meV_per_atom": 15, "magnetic_order": "none"}, "notes_on_the_results": {"notes": ["The zone's boundary is listed only where a wave doubles the cell. The softest mode there has 70% of its kinetic energy on Pd and 29% on As, and moves the atoms mostly perpendicular to c. Pd moves furthest."]}, "run_times": {"this_property": ["r²SCAN single point (5 atoms, 1,024 k-points): 14 s on 4 vCPUs (AMD EPYC).", "r²SCAN single point, 35 runs: from 16 s (5 atoms, 1,024 k-points) to 84 s (20 atoms, 256 k-points) on 16 vCPUs (AMD EPYC), summing to 28 min.", "phonopy, phonon spectrum and thermal properties from given force constants (5 atoms): 1 s on 4 vCPUs (Intel Xeon).", "phonopy, phonon density of states from given force constants (5 atoms): 1 s on 4 vCPUs (Intel Xeon).", "phonopy, phonon dispersion from given force constants (5 atoms): 1 s on 4 vCPUs (Intel Xeon).", "Together these used 7.6 vCPU-hours."]}}